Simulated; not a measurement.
{"formula": "SrMn2As2", "space_group": "P-3m1", "property": "sound speeds, the Debye temperature, and rough estimates of the thermal conductivity", "method": {"name": "Christoffel's equation for sound, starting from the crystal as relaxed in vdW-DF-cx", "program": "VASP 6.6.1", "run_in": "vdW-DF-cx", "by_quantity": ["Debye temperature, longitudinal speed of sound, transverse speed of sound: vdW-DF-cx, from the elastic constants"], "in_general": "The elastic constants, from strained cells in the ground state's own method, give the speeds and the Debye temperature. Cahill's model gives the conductivity of a glass, and Slack's formula a rough one for the crystal, with no scattering calculated and the anharmonicity guessed from Poisson's ratio. In our test on 51 measured crystals, with r²SCAN's elastic constants, Slack's was typically off by a factor of 2.6, either way. The ground state's own program gives the stresses. Our own scripts fit the elastic constants to them, and apply the published formulas."}, "values": {"longitudinal_sound_speed_of_a_polycrystal_in_km/s": 4.29, "shear_sound_speed_of_a_polycrystal_in_km/s": 2.53, "Debye_mean_of_the_sound_speeds_in_km/s": 2.77, "highest_sound_speed_in_any_direction_in_km/s": 4.74, "lowest_sound_speed_in_any_direction_in_km/s": 2.06, "acoustic_impedance_of_a_polycrystal_in_MRayl": 23.0, "Debye_temperature_from_the_elastic_constants_in_K": 296, "least_lattice_thermal_conductivity_at_300_K_by_Cahill's_model_in_W/(m_K)": 0.63, "lattice_thermal_conductivity_at_300_K_by_Slack's_formula_in_W/(m_K)": null}, "structure": {"cell": {"a": 4.158, "c": 7.186}, "sites": [["Sr", "1a", 0, 0, 0], ["Mn", "2d", "1/3", "2/3", 0.389], ["As", "2d", "1/3", "2/3", 0.7244]], "relaxed_in": "vdW-DF-cx", "starting_structure": "a calculated one from the Materials Project"}, "notes_on_the_results": {"notes": ["Sound, from the elastic constants by VASP's vdW-DF-cx: in a polycrystal 4.29 km/s lengthwise and 2.53 in shear, from a bulk modulus of 52.9 GPa, a shear modulus of 34.3 GPa and a density of 5.36 g/cm³. Its acoustic impedance is 23.0 MRayl.", "The three waves' speeds in km/s are 4.13, 3.04 and 2.06 along a; 4.59, 2.79 and 2.79 along c. Over all directions they range from 2.06 to 4.74.", "Debye temperature: 296 K, from a mean speed of 2.77 km/s, which is over the single crystal's directions and weights the slowest waves most.", "Cahill's model gives 0.63 W/(m K) at 300 K for the conductivity that its lattice would have as a glass, which is roughly the least that it could have.", "In vdW-DF-cx it is a metal, whose electrons carry and scatter heat, so Slack's estimate is left out."]}, "run_times": {"this_calculation": ["The learned potential PET-OMat, finite-difference Hessian to precondition DFT's relaxation, 5 runs (5 atoms): 8 to 11 s each on 4 vCPUs, summing to 47 s.", "VASP, vdW-DF-cx relaxation in a fixed cell for the elastic constants, 5 runs (5 atoms, 2,560 k-points, spin-polarised): from 17 min (4 steps) to 2.2 h (6 steps) on 16 vCPUs, summing to 7.6 h.", "Together these used 122 vCPU-hours."]}}